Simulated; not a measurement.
{"formula": "LuTaO4", "space_group": "P2/c", "property": "refractive index and optical absorption", "method": {"name": "r²SCAN by independent particles, moved to HSE06's gap, without excitons, local fields, phonons or spin–orbit coupling", "program": "dft", "known_error": "In our tests on 54 crystals with direct gaps over 1.2 eV, it missed the refractive index measured below the gap by 3% on average, while Abbe numbers were about a quarter too high, and absorption near the edge was often only half the measured."}, "notes": ["r²SCAN puts lutetium's filled 4f level too high, so it may form the valence top here or mix into it, where a real crystal's doesn't.", "The onsets share the error of HSE06's gap. In our tests on 35 oxides of early transition metals to which it gave over 4 eV, HSE06's gap was always wider than the measured one, mostly an edge of absorption, by 1.0 eV on average.", "Coordinates of k are in the reciprocal axes of the conventional cell.", "The remaining notes are on the crystal's structure and ground state.", "In a wide-gap oxide of Ti, V, Nb, Ta, Mo or W, the gap in r²SCAN is typically 0 to 15% below the measured edge of absorption, by our tests.", "With spin–orbit coupling a gap in r²SCAN is usually too narrow, so it needn't be nearer the real one than the gap without."], "caution": "Some of these results are doubtful; see the notes after them.", "structure": {"cell": {"a": 5.054, "b": 5.428, "c": 5.232, "beta": 96.04}, "sites": [["Lu", "2e", 0, 0.2309, 0.25], ["Ta", "2f", 0.5, 0.6967, 0.25], ["O", "4g", 0.2476, 0.0833, 0.595], ["O", "4g", 0.267, 0.4326, -0.0008]], "relaxed_in": "r²SCAN", "starting_structure": "a calculated one from the Materials Project"}, "values": {"refractive_index_at_long_wavelengths": 2.06, "electronic_permittivity": 4.26, "refractive_index_at_589_nm": 2.1, "refractive_index_at_589_nm_by_polarisation": {"at 14° from c": 2.06, "along b": 2.07, "at 20° from a": 2.17}, "birefringence_at_long_wavelengths": 0.1, "birefringence_at_589_nm": 0.108, "abbe_number": 44, "onset_of_direct_absorption_at_1_per_μm_eV": 6.13, "onset_above_band_gap_eV": 0.34, "onset_of_direct_absorption_at_10_per_μm_eV": 6.23, "direct_absorption_at_589_nm_per_μm": 0, "efficiency_of_an_ideal_solar_cell_0.5_μm_thick_by_direct_absorption_percent": 0.0}, "measured": ["Measured: electronic permittivity 4.18 (M'-type fergusonite, P2/a, ceramic, 300 K, infrared reflectivity fit)."], "ground_state": {"method": "r²SCAN", "program": "dft", "energy_above_hull_meV_per_atom": 0, "magnetic_order": "none"}, "notes_on_the_results": {"notes": ["Every transition is moved up by 1.16 eV, which makes the least direct gap 6.12 eV, as in HSE06. The band gap in HSE06 is 5.79 eV, and without phonons nothing is absorbed between the two.", "The transition across r²SCAN's least direct gap, at a point near k = (0.27, 0.3, 0.29), is weak: its Kane energy 2|p|²/m is 0.08 eV, as a mean over polarisations. The first transition at that point whose mean Kane energy is 1 eV or more lies 2.75 eV higher.", "The polarisations' onsets lie close together: their spread, from where one reaches 1 per μm to where all do, is 0.05 eV.", "Up to 13 eV, the mean ε₂, smoothed, has peaks of 5.7 at 7.0 eV and 6.0 at 10.1 eV.", "Spin–orbit coupling, which is left out, narrows the least direct gap by 0.06 eV, and may move the onsets by as much."]}, "run_times": {"this_property": ["HSE06 single point with band energies (12 atoms, 40 k-points, bands at 5 k-points): 42 s on 16 vCPUs (Intel Xeon).", "r²SCAN single point with independent-particle optics, 2 runs (12 atoms, 126 k-points): 17 s (1 k-point for the optics, 42 empty bands) and 4.0 min (53 empty bands) on 4 vCPUs (AMD EPYC).", "Together these used 28 vCPU-minutes."]}}